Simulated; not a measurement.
{"fragment": "Pt(CH2)(CH3)", "formula": "PtC2H5", "face": "PtSi(011)", "about": "Part of a network of reactions for the thermal atomic layer deposition of PtSi on itself. The slab was cut from the crystal at rev-vdW-DF2's lattice (a = 5.657, b = 3.626, c = 5.967 Å), and is 8.2 Å thick, with its lowest 50% of atoms held and Si outermost. In rev-vdW-DF2 it had the lowest surface energy of 37 endings of 9 low-index faces that aren't polar, each in its smallest cell, at chemical potentials midway between those of the film's equilibria with its two neighbouring solids. In rev-vdW-DF2's tests of this slab with Cl, CO and an adatom, a finer k-mesh than the energies' moved an energy of adsorption by up to 0.02 eV (1.4%), and more held layers by 0.11 eV (9.7%), where the percentages are of those energies' mean size.", "method": "Plane-wave PAW DFT. rev-vdW-DF2 made the structures and vibrations, from starts that learned potentials proposed, and r²SCAN+rVV10, optB88-vdW and RPBE are single points on those structures. optB88-vdW is close kin to rev-vdW-DF2, so their agreement shows little, and RPBE has no dispersion, so it binds large fragments too weakly. A star marks what is adsorbed. Each fragment is alone in its cell on a clean face, where a film that grows is crowded and rough. Energies are electronic, with no zero-point energy unless they say so. The slab is Pt48Si48, with its lowest 48 atoms held, in a cell of 1.58 nm² by 25 Å, with a dipole correction. Its k-mesh is 2×2 shifted for structures and 2×2 shifted for energies, which are extrapolated from a Gaussian smearing of 0.2 eV. Each energy had a search for lower electronic states. rev-vdW-DF2's also tested for a magnet, and the other methods have spin only where it found one. Free molecules and solids were relaxed in rev-vdW-DF2 too, in cells and meshes of their own, and each method has one cutoff for them and the slab. Atoms count as bonded within 1.22 times the sum of their covalent radii plus 0.1 Å, and hollows of different stacking aren't told apart. Wavenumbers are with the slab held still, so by the reduced mass the stretch of a bond to one of its atoms is too low, by up to about half where that atom is much the lighter.", "search": "The learned potential PET-MAD relaxed 112 starts, which were made by docking it at random sites. It then tried 64 changes to the lowest. Another learned potential relaxed 144 more starts. DFT relaxed 5 of the proposed structures.", "known_errors": ["Against 9 binding energies of H, O and small molecules on Ru, Rh and Ir, derived from measurements, the mean absolute error was 0.33 eV (29% of the mean size) in rev-vdW-DF2, 0.49 (43%) in r²SCAN+rVV10, 0.33 (29%) in optB88-vdW and 0.29 (25%) in RPBE. In rev-vdW-DF2, all of them were too strong. RPBE's error is mostly that of NH₃ and two alkanes, which it binds too weakly or not at all. In rev-vdW-DF2, 7 differences between them of over 0.2 eV (0.61 on average) were 25% off, and 100% had the right sign. So rev-vdW-DF2 missed our pass mark (0.2 eV and 25%, with differences under 50% off and 85% right in sign). Trends between faces are barely tested. No measured case had a halogen, a precursor or a large ligand, or was on Mo or a compound.", "In all 26 whole reactions that were checked against tabulated enthalpies (of metal halides, carbonyls and RuO₄), all four methods put the way from the gaseous precursor to the film too far uphill, by a mean 1.6 to 1.9 eV a molecule (47% to 57% of the mean size). Their spread doesn't show this error, and how it's shared among the steps is unknown.", "A random 75 early fragments were searched again, about three times as hard and from another seed. In rev-vdW-DF2 that found a state over 0.1 eV lower (3% of a mean formation energy) in 6 of them, by at most 0.8 eV. The larger ones among them had had about 50 to 65 starts on PET-MAD, where later ones have 112."], "first_starts_that_became_something_else_on_PET-MAD": {"Pt(CH2)* + CH3*": 9, "Pt(CH3)* + CH2*": 6, "Pt(C2H5)*": 2, "Pt* + CH3* + CH2*": 1}, "formation_energy_eV": {"reaction": "Pt(solid) + 2 CH4(g) → Pt(CH2)(CH3)* + 1.5 H2(g)", "rev-vdW-DF2": 1.41, "r²SCAN+rVV10": 1.31, "optB88-vdW": 1.34, "RPBE": 1.69, "range": "0.38 eV, 26% of their mean size (0.10 eV without RPBE)", "signs": "agree"}, "in_rev-vdW-DF2": {"bonded": "Pt to 1 Pt and 2 Si; C to 1 Si", "bonds_to_the_slab_Å": {"Pt1–Si(s)": [2.22, 2.97], "Pt1–Pt(s)": [2.9], "C2–Si(s)": [1.82]}, "own_bonds_Å": {"Pt1–C2": 2.17, "C2–H3": 1.1, "C2–H4": 1.1, "Pt1–C5": 2.08, "C5–H6": 1.1, "C5–H7": 1.1, "C5–H8": 1.11}, "bader_charge_e": -1.45, "bader_charges_e": {"Pt1": -0.38, "C2": -0.97, "H3": 0.04, "H4": 0.03, "C5": -0.17, "H6": -0.0, "H7": 0.0, "H8": 0.0}, "work_function_eV": {"clean": 5.07, "with_it": 4.96}, "d_band_centre_of_the_bonded_atoms_when_clean_eV": -3.52, "largest_move_of_a_slab_atom_Å": 0.07, "poses_and_their_eV_above_it_on_the_structures_mesh": [["Pt to 1 Pt and 2 Si; C to 1 Si", 0.0], ["Pt to 2 Pt and 2 Si; C to 1 Si", 0.05], ["Pt to 2 Pt and 2 Si; C to 1 Si", 0.08], ["Pt to 1 Pt and 2 Si; C to 1 Si (×2)", 0.1]], "structure_Å": "Pt1 0.00 0.00 1.71; C2 0.00 -2.16 1.80; H3 0.95 -2.49 2.25; H4 -0.87 -2.55 2.36; C5 -0.24 1.95 2.40; H6 0.65 2.59 2.42; H7 -1.04 2.47 1.85; H8 -0.58 1.77 3.44; Pt(s) -0.95 -0.33 -1.01; Si(s) 1.06 0.88 -0.03; Si(s) -0.13 -2.43 0.00"}, "run_times": ["a search for a fragment's poses with the learned potential PET-MAD (104 atoms): 994 s on 16 vCPUs (Intel Xeon).", "relaxations with a learned potential, and not DFT (104 atoms): 24 s on one shared H100.", "rev-vdW-DF2 relaxation of a slab, 6 runs (96 to 104 atoms): 43 to 324 s each on 16 vCPUs (AMD EPYC, Intel Xeon).", "rev-vdW-DF2 single point on a slab, with a search for lower electronic states, 3 runs (96 to 104 atoms): 25 to 330 s each on 16 vCPUs (AMD EPYC).", "r²SCAN+rVV10 single point on a slab, with a search for lower electronic states, 2 runs (96 to 104 atoms): 137 to 271 s each on 16 vCPUs (AMD EPYC, Intel Xeon).", "optB88-vdW single point on a slab, with a search for lower electronic states, 2 runs (96 to 104 atoms): 42 to 109 s each on 16 vCPUs (AMD EPYC, Intel Xeon).", "RPBE single point on a slab, with a search for lower electronic states, 2 runs (96 to 104 atoms): 25 to 31 s each on 16 vCPUs (AMD EPYC).", "rev-vdW-DF2 force constants of an adsorbate by finite differences in the DFT code, 2 runs (104 atoms): 796 to 1,346 s each on 16 vCPUs (Intel Xeon)."]}